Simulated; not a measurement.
{"formula": "Li2MnGeBr6", "space_group": "R3", "property": "orbital make-up of the electronic states", "method": {"name": "r²SCAN+U+rVV10 (U = 1.7 eV on Mn), with Löwdin's projections of the states", "program": "our DFT code", "known_error": "In our tests on eleven compounds of Cr to Ni, VASP's U, which acts on other orbitals than our DFT code's, gave the d states 1 to 9 points more of the valence edge, in one made the lowest empty state another band's, and moved the d states' centre up by up to 0.4 eV and the anion's p down by up to 0.6 in the five where those were compared, while another choice of orbitals often changes a share by 10 to 60% of itself."}, "notes": ["Our DFT code projects the states on free atoms' orbitals, made orthogonal by Löwdin's method, and our own script averages over energy, so counts and shares are approximate.", "A shell's centre is the mean energy of the middle 80% of its filled states, over all its element's atoms, and its marks are the means around their 10% and 90% points. Its count includes its share of the bonds, so a formally empty shell has one too.", "Energies are from the valence-band top, and states are counted down to −12 eV, or −17 for Ge 4s, Ge 4p and Br 4p. A shell may have gaps between its marks, so its centre is a mean and needn't be a level. Weight in a distant band can pull a mark far out, and the centre too.", "The U lowers the filled states of the shell that it acts on and raises the empty ones, so these figures depend on its size.", "The shares of the highest filled and the lowest empty state are means over any states that are degenerate with them. Those within 0.3 eV can differ, since a flatter band nearby can outweigh that state.", "The rest of the states lies in shells that aren't named, such as most elements' outer s, or in no orbital, as between the atoms. Most metals' empty p shells aren't projected on, so their neighbours' counts and shares take in part of that weight.", "These states are calculated without spin–orbit coupling, which would split Br 4p.", "The remaining notes are on the crystal's structure and ground state.", "In our tests on five chlorides and bromides, the gap in r²SCAN with a U was up to 1.5 eV too narrow.", "r²SCAN+U+rVV10 can choose the wrong magnetic order, or give one to a crystal that really has none."], "values": {"filled_shells": {"Mn 3d": {"electrons_per_atom": 5.2, "centre_eV": -3.6, "lower_mark_eV": -4.4, "upper_mark_eV": -1.5}, "Ge 4s": {"electrons_per_atom": 2.0, "centre_eV": -6.13, "lower_mark_eV": -8.6, "upper_mark_eV": -0.2}, "Ge 4p": {"electrons_per_atom": 1.6, "centre_eV": null, "lower_mark_eV": null, "upper_mark_eV": -2.0}, "Br 4p": {"electrons_per_atom": 5.5, "centre_eV": -2.26, "lower_mark_eV": -4.0, "upper_mark_eV": -0.9}}, "shares_within_0.3_eV_of_the_valence_band_top_percent": {"Br 4p": 73, "Ge 4s": 19, "Mn 3d": 6, "Ge 4p": 1, "the rest": 2}, "shares_within_0.3_eV_of_the_conduction_band_bottom_percent": {"Ge 4p": 43, "Mn 3d": 28, "Br 4p": 11, "the rest": 17}, "shares_of_the_highest_filled_state_percent": {"Br 4p": 72, "Ge 4s": 19, "Mn 3d": 7, "the rest": 1}, "shares_of_the_lowest_empty_state_percent": {"Ge 4p": 46, "Mn 3d": 22, "Br 4p": 11, "the rest": 22}}, "structure": {"cell": {"a": 6.778, "c": 18.763}, "sites": [["Li", "3a", 0, 0, 0], ["Li", "3a", 0, 0, 0.4969], ["Mn", "3a", 0, 0, 0.686], ["Ge", "3a", 0, 0, 0.1872], ["Br", "9b", 0.0105, 0.693, 0.5939], ["Br", "9b", 0.0087, 0.3427, 0.7574]], "relaxed_in": "r²SCAN+U+rVV10 (U = 1.7 eV on Mn)", "starting_structure": "a calculated one from the Alexandria database"}, "ground_state": {"method": "r²SCAN+U+rVV10", "program": "our DFT code", "energy_above_hull_meV_per_atom": 32, "magnetic_order": "antiferromagnetic"}, "notes_on_the_results": {"notes": ["Part of Ge 4p lies far down, among the s bands, which pull its lower mark down to −13.9 eV, and can pull its centre too, which comes out at −4.42 eV, so neither is given as a value."]}, "run_times": {"this_property": ["Our DFT code, r²SCAN+U+rVV10 single point with density of states (20 atoms, 60 k-points, 450-point k-mesh for the density of states, spin-polarised): 5.5 min on 16 vCPUs (Intel Xeon)."]}}